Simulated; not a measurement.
{"formula": "BiCr2TaO8", "space_group": "Cmmm", "property": "altermagnetism and spin splitting", "method": {"name": "r²SCAN+U (U = 1 eV on Cr)", "program": "dft", "known_error": "Its classing of a given order agreed with a second analysis for all 137 antiferromagnets in our tests, so it is as sure as the calculated order and structure."}, "notes": ["These values belong to the calculated collinear order, which may well not be the real one, and another order would have others.", "In the calculated order, spins are opposed in all of the Cr–Cr pairs at 3.05 Å and in none at 3.28 Å. The real crystal's pattern can be another.", "The values leave out spin–orbit coupling.", "The remaining notes are on the crystal's structure and ground state.", "In our tests on oxides, the gap in r²SCAN with a U missed measured ones by 0.5 eV on average, and was about as often too wide as too narrow.", "r²SCAN+U can choose the wrong magnetic order, or give one to a crystal that really has none."], "structure": {"cell": {"a": 6.494, "b": 6.612, "c": 6.325}, "sites": [["Bi", "2a", 0, 0, 0], ["Cr", "4l", 0, 0.5, 0.259], ["Ta", "2d", 0, 0, 0.5], ["O", "4g", 0.3167, 0, 0], ["O", "4h", 0.3047, 0, 0.5], ["O", "8n", 0, 0.201, 0.266]], "relaxed_in": "r²SCAN+U (U = 1 eV on Cr)", "starting_structure": "a calculated one from the Alexandria database"}, "values": {"is_altermagnet": false, "largest_spin_moment_within_a_sphere_μB": 2.4}, "ground_state": {"method": "r²SCAN+U", "program": "dft", "energy_above_hull_meV_per_atom": 116, "magnetic_order": "antiferromagnetic"}, "notes_on_the_results": {"notes": ["It isn't an altermagnet, since a translation takes one spin's atoms to the other's, which makes the two spins' bands the same at every k-point. None of the orders that were searched is one."]}}